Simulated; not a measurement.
{"formula": "BaMnO3", "space_group": "P6_3/mmc", "property": "relaxed structure and ground state", "method": {"name": "optB88-vdW", "program": "VASP 6.6.1", "in_general": "The crystal is relaxed with density functional theory in VASP, a plane-wave PAW code, using optB88-vdW, a nonlocal van der Waals functional, with spin. DFT starts from a learned potential's guess (PET-MAD or PET-OMat) where that lies near the starting structure, and from the starting structure too where the guess goes far. A few collinear magnetic orders are tried wherever a moment survives, and the relaxation keeps the starting symmetry unless such an order lowers it. All this is at 0 K, for perfectly ordered crystals, without zero-point energy, spin–orbit coupling or a Hubbard U. VASP gives the energies, forces and stresses, and our own optimiser moves the atoms and the cell, with the stress corrected for the finite cutoff.", "caveats": ["This functional's exchange is a GGA's, which makes a magnetic insulator's gap far too narrow, or closes it. In our test rev-vdW-DF2 gave NiCl₂ 1.0 eV, where HSE06 gave 4.2."]}, "notes": ["This functional's exchange is a GGA's, which makes a magnetic insulator's gap far too narrow, or closes it. In our test rev-vdW-DF2 gave NiCl₂ 1.0 eV, where HSE06 gave 4.2."], "values": {"volume_Å3_per_atom": 13.52, "density_g_per_cm3": 5.9, "formation_energy_eV_per_atom": -2.613, "band_gap_eV": 1.79, "least_direct_gap_eV": 1.98, "magnetic_order": "antiferromagnetic", "net_spin_moment_μB_per_formula_unit": 0.0, "largest_atomic_spin_moment_μB": 2.19}, "structure": {"cell": {"a": 5.708, "c": 4.791}, "sites": [["Ba", "2c", "1/3", "2/3", 0.25], ["Mn", "2a", 0, 0, 0], ["O", "6h", 0.8498, 0.6996, 0.25]], "relaxed_in": "optB88-vdW", "starting_structure": "a calculated one from the Materials Project", "before_relaxation": {"space_group": "P6_3mc", "cell": {"a": 5.721, "c": 4.882}, "sites": [["Ba", "2b", "1/3", "2/3", 0], ["Mn", "2a", 0, 0, 0.2344], ["O", "6c", 0.1477, 0.8523, 0.4842]]}}, "measured": ["Measured at an unlisted temperature: a = 5.699 Å and c = 4.815 Å (Cussen and Battle, Chemistry of Materials 12, 831, 2000; COD 4002228). The relaxed volume is 0.2% smaller. In the measured cell, the relaxed fractional coordinates put every atom within 0.01 Å of its measured place."], "notes_on_the_results": {"notes": ["Relaxed BaMnO₃: space group P6_3/mmc, 10 atoms in the primitive cell, 13.52 Å³ per atom, 5.90 g/cm³", "The crystal began in space group P6_3mc with 10 atoms in the primitive cell, and ended within 0.03 Å of this higher symmetry.", "Neighbours: Ba has 12 O (6 at 2.86 and 6 at 3.00 Å) [BaO₁₂ anticuboctahedron]. Mn has 6 O at 1.91 Å and 2 Mn at 2.40 Å [MnO₆ octahedron, angles 85 to 95°]. O has 2 Mn at 1.91 Å (78° apart) and 4 Ba (2 at 2.86 and 2 at 3.00 Å). The shortest Ba–Mn distance is 3.51 Å.", "DFT ends in this structure both from the starting structure and from a learned potential's guess.", "Formation energy: −2.613 eV per atom, from bcc Ba (space group Im-3m), antiferromagnetic γ-Mn (space group I4/mmm, not its usual form) and O₂ molecules.", "Magnetism: antiferromagnetic, with no net moment. Spins are opposed in all of the Mn–Mn pairs at 2.40 Å. The spins form alternating (102) layers, 2.2 Å apart. The moments within atomic spheres, whose radii are about 0.4 of each atom's shortest bond and so grow with it, are Mn ±2.19 μB.", "This is the lowest state found from 12 collinear starts. On the structure relaxed from parallel spins, rougher runs with fewer k-points give the states these energies in meV per Mn, by the share of Mn–Mn pairs that are opposed: this order (all at 2.45 Å and 2/3 at 5.70 Å), −229; all at 2.45 Å and none at 5.70 Å, −227; half at 2.45 Å and 2/3 at 5.70 Å, −124; half at 2.45 Å and none at 5.70 Å, −122; parallel, 0. With each relaxed and with the full k-points, this state lies 250 meV per Mn below parallel spins. The list leaves out further states, from −4.0 up.", "Band gap (optB88-vdW): 1.79 eV, indirect. The least direct gap is 1.98 eV. That is in the zone of the magnetic cell, which is twice as large as the crystal's primitive cell and folds its bands."]}, "run_times": {"this_calculation": ["The learned potential PET-OMat, first guess at the structure, which DFT may not use (10 atoms): 10 s on 4 vCPUs (Intel Xeon).", "VASP, optB88-vdW single point, 12 runs (10 atoms): from 28 s (80 k-points, light settings) to 1.9 min (6×6×6 k-mesh, spin-polarised) on 16 vCPUs, summing to 13 min.", "VASP, optB88-vdW single point, 7 runs (20 atoms, spin-polarised, light settings): from 83 s (48 k-points) to 4.1 min (90 k-points) on 32 vCPUs, summing to 18 min.", "The learned potential PET-OMat, finite-difference Hessian to precondition DFT's relaxation, 9 runs: from 8 s (10 atoms) to 11 s (20 atoms) on 4 vCPUs (Intel Xeon), summing to 82 s.", "VASP, optB88-vdW relaxation, 6 runs (10 atoms, spin-polarised): from 3.3 min (4×4×4 k-mesh, 3 steps) to 6.5 min (80 k-points, 5 steps) on 16 vCPUs, summing to 31 min.", "VASP, optB88-vdW relaxation, 3 runs (20 atoms, spin-polarised): from 8.9 min (24 k-points, 6 steps) to 12 min (80 k-points, 3 steps) on 32 vCPUs, summing to 30 min.", "VASP, optB88-vdW single point with band energies (20 atoms, 80 k-points, bands at 102 k-points, spin-polarised): 14 min on 32 vCPUs (AMD EPYC).", "Together these used 45 vCPU-hours."]}}